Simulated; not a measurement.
{"formula": "PbIF", "space_group": "P4/nmm", "property": "phonon spectrum", "method": {"name": "harmonic phonons by finite displacements in r²SCAN+rVV10", "program": "The DFT code for the forces and phonopy 4.13 for the interpolation, with our own scripts for the force constants and sums", "known_error": "In our tests of r²SCAN on insulators without moments, the highest optical frequency at Γ, without any longitudinal shift, was typically 1.3% from the measured one (91 crystals) and the entropy at 298 K 1.2% (62), with nine in ten within about 6 and 4%, but one soft polar mode was 30% too low."}, "notes": ["The force constants are from frozen waves at 7 distinct wavevectors, on a superlattice that is at least 11 Å across.", "The LO–TO splitting is from Born charges and ε∞ found by perturbation theory with r²SCAN.", "The optical frequencies at Γ are without the shift of the longitudinal modes.", "The sums over the modes are given whether or not the crystal survives to each temperature, and leave out anharmonicity and thermal expansion.", "An instability between the calculated wavevectors could be missed, as could a weak one to a uniform strain.", "The Debye temperature is that of a Debye spectrum with the same mean frequency, and can lie far from the usual one, which rests on the sound waves.", "The dispersion's lines are in the reciprocal axes of the conventional cell, and run from Γ up to the wave that doubles the primitive cell. A point with * is interpolated, which is least sure for the lowest branches, and can make a real mode imaginary. At ζ = 0 the longitudinal modes have their shift for that direction.", "The vibrations are calculated without spin–orbit coupling, which can shift them with such heavy atoms.", "The remaining notes are on the crystal's structure and ground state.", "Without spin–orbit coupling, the gap in r²SCAN+rVV10 of a halide of Tl or Pb is typically about 10% too narrow.", "With spin–orbit coupling a gap in r²SCAN+rVV10 is usually too narrow, so it needn't be nearer the real one than the gap without."], "caution": "Some of these results are doubtful; see the notes after them.", "structure": {"origin_choice": 2, "cell": {"a": 4.21, "c": 8.906}, "sites": [["Pb", "2c", 0.25, 0.25, 0.1607], ["I", "2c", 0.25, 0.25, 0.6654], ["F", "2a", 0.75, 0.25, 0]], "relaxed_in": "r²SCAN+rVV10", "starting_structure": "a measured one from the Crystallography Open Database"}, "values": {"has_imaginary_modes": false, "highest_frequency_cm-1": 334, "optical_frequencies_at_gamma_cm-1": [41, 41, 46, 46, 62, 62, 74, 75, 112, 151, 151, 212, 212, 217, 271], "highest_longitudinal_frequency_at_gamma_cm-1": 334, "frequencies_at_zone_boundary_cm-1": {"Z": [17, 17, 23, 41, 41, 49, 49, 58, 58, 62, 98, 111, 152, 152, 212, 212, 217, 334], "X": [39, 39, 41, 41, 67, 67, 69, 69, 80, 80, 108, 108, 185, 185, 205, 205, 213, 213], "R": [41, 41, 41, 41, 62, 62, 69, 69, 82, 82, 109, 109, 185, 185, 205, 205, 213, 213], "M": [50, 50, 52, 52, 74, 74, 74, 74, 82, 82, 103, 103, 159, 159, 192, 192, 238, 238], "A": [50, 50, 54, 54, 72, 72, 73, 73, 84, 84, 101, 101, 159, 159, 192, 192, 235, 235]}, "dispersion_cm-1": {"(ζ, 0, 0)": {"ζ = 0": [0, 0, 0, 41, 41, 46, 62, 62, 74, 75, 94, 112, 151, 212, 212, 217, 228, 271], "ζ = 1/8*": [10, 14, 29, 42, 47, 49, 64, 67, 70, 76, 97, 107, 153, 210, 212, 214, 230, 261], "ζ = 1/4*": [24, 25, 43, 46, 52, 56, 68, 69, 74, 88, 95, 102, 158, 204, 209, 209, 226, 242], "ζ = 3/8*": [34, 34, 43, 44, 60, 62, 71, 74, 78, 84, 102, 106, 169, 200, 201, 207, 216, 224], "ζ = 1/2": [39, 39, 41, 41, 67, 67, 69, 69, 80, 80, 108, 108, 185, 185, 205, 205, 213, 213]}, "(ζ, ζ, 0)": {"ζ = 0": [0, 0, 0, 41, 41, 46, 62, 62, 74, 75, 94, 112, 151, 212, 212, 217, 228, 271], "ζ = 1/8*": [18, 22, 37, 46, 50, 53, 66, 67, 70, 77, 98, 103, 151, 206, 213, 215, 228, 254], "ζ = 1/4*": [35, 38, 45, 53, 60, 71, 72, 74, 78, 79, 87, 103, 152, 190, 205, 208, 225, 237], "ζ = 3/8*": [42, 47, 47, 59, 69, 70, 74, 78, 79, 86, 95, 102, 156, 170, 194, 198, 231, 238], "ζ = 1/2": [50, 50, 52, 52, 74, 74, 74, 74, 82, 82, 103, 103, 159, 159, 192, 192, 238, 238]}, "(0, 0, ζ)": {"ζ = 0": [0, 0, 0, 41, 41, 46, 46, 62, 62, 74, 91, 112, 151, 151, 212, 212, 217, 334], "ζ = 1/8*": [6, 6, 8, 41, 41, 46, 46, 61, 61, 72, 92, 112, 151, 151, 212, 212, 217, 334], "ζ = 1/4*": [12, 12, 15, 41, 41, 47, 47, 60, 60, 68, 95, 111, 152, 152, 212, 212, 217, 334], "ζ = 3/8*": [15, 15, 21, 41, 41, 48, 48, 59, 59, 64, 97, 111, 152, 152, 212, 212, 217, 334], "ζ = 1/2": [17, 17, 23, 41, 41, 49, 49, 58, 58, 62, 98, 111, 152, 152, 212, 212, 217, 334]}}, "density_of_states": {"bin_width_cm-1": 20, "percent_of_modes": [1, 7, 17, 24, 10, 7, 0, 4, 4, 5, 13, 7, 1, 0, 0, 0, 0]}, "mean_frequency_cm-1": 111, "mean_frequency_by_element_cm-1": {"Pb": 64, "I": 72, "F": 198}, "debye_temperature_of_the_mean_frequency_K": 214, "widest_gap_cm-1": 39, "branch_groups": [{"branches": 12, "range_cm-1": [0, 112], "kinetic_energy_percent": {"Pb": 49, "I": 49}}, {"branches": 6, "range_cm-1": [151, 334], "kinetic_energy_percent": {"F": 97}}], "zero_point_energy_meV_per_atom": 20.7, "vibrational_free_energy_meV_per_atom": {"50 K": 19, "100 K": 11, "200 K": -20, "298 K": -62, "600 K": -236, "1000 K": -526}, "vibrational_entropy_J_per_K_mol_atoms": {"50 K": 9.9, "100 K": 21.4, "200 K": 36.4, "298 K": 45.9, "600 K": 63.1, "1000 K": 75.7}, "isochoric_heat_capacity_J_per_K_mol_atoms": {"50 K": 13.2, "100 K": 19.6, "200 K": 23.3, "298 K": 24.1, "600 K": 24.7, "1000 K": 24.9}, "isochoric_specific_heat_at_298_K_J_per_g_K": 0.205, "mean_on_site_force_constant_N_per_m": {"Pb": 63, "I": 43, "F": 46}, "rms_displacement_along_one_axis_at_298_K_Å": {"Pb": 0.145, "I": 0.138, "F": 0.143}, "rms_displacement_along_one_axis_at_0_K_Å": {"Pb": 0.041, "I": 0.045, "F": 0.07}, "rms_displacement_by_axis_at_298_K_Å": {"Pb": {"c": 0.17, "perpendicular to c": 0.13}, "I": {"c": 0.158, "perpendicular to c": 0.126}, "F": {"c": 0.164, "perpendicular to c": 0.131}}}, "ground_state": {"method": "r²SCAN+rVV10", "program": "dft", "energy_above_hull_meV_per_atom": 0, "magnetic_order": "none"}, "notes_on_the_results": {"notes": ["The zone's boundary is listed only where a wave doubles the cell. The softest mode there has 80% of its kinetic energy on Pb and 16% on I, and moves the atoms mostly perpendicular to c. Pb moves furthest.", "The displacements are rough, since they rest on long waves that slide layers, chains or molecules past one another."]}, "run_times": {"this_property": ["r²SCAN+rVV10 single point, 7 runs (6 atoms, 144 k-points): 9 to 21 s each on 4 vCPUs (AMD EPYC), summing to 1.9 min.", "r²SCAN+rVV10 single point, 19 runs: from 9 s (12 atoms, 72 k-points) to 26 s (24 atoms, 36 k-points) on 16 vCPUs (AMD EPYC), summing to 4.6 min.", "r²SCAN DFPT permittivity and Born charges with their ground state (6 atoms, 100 k-points, further k-points of its own for the field's response): 23 s on 4 vCPUs (AMD EPYC).", "phonopy, phonon spectrum and thermal properties from given force constants (6 atoms): 2 s on 4 vCPUs (Intel Xeon).", "phonopy, phonon density of states from given force constants (6 atoms): 2 s on 4 vCPUs (Intel Xeon).", "phonopy, phonon dispersion from given force constants (6 atoms): 2 s on 4 vCPUs (Intel Xeon).", "Together these used 83 vCPU-minutes."]}}